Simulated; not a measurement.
{"formula": "La2CuSnO6", "space_group": "P2_1/m", "property": "band gap and magnetic moments under pressure", "method": {"name": "r²SCAN, from cells of slightly less and more volume with the shape and atoms relaxed, at 0 K", "program": "dft", "known_error": "In our tests of r²SCAN on nine mostly stiff crystals without moments, the gap's dE/d ln V was on average 1.0 eV from the measured one and its dE/dP 7 meV per GPa, though a soft crystal's error per GPa can be many times that, and those tests say nothing of a magnet's slopes."}, "notes": ["The slopes leave out spin–orbit coupling, which can change them.", "The remaining notes are on the crystal's structure and ground state.", "r²SCAN can choose the wrong magnetic order, or give one to a crystal that really has none."], "caution": "The crystal's structure or ground state is in some doubt; see the notes after the results.", "structure": {"cell": {"a": 7.792, "b": 7.794, "c": 8.599, "beta": 91.35}, "sites": [["La", "2e", 0.21, 0.25, 0.2434], ["La", "2e", 0.229, 0.25, 0.8041], ["La", "2e", 0.7184, 0.25, 0.7885], ["La", "2e", 0.7205, 0.25, 0.2268], ["Cu", "2a", 0, 0, 0], ["Cu", "2b", 0.5, 0, 0], ["Sn", "2c", 0, 0, 0.5], ["Sn", "2d", 0.5, 0, 0.5], ["O", "2e", 0.0753, 0.25, 0.5423], ["O", "2e", 0.4766, 0.25, 0.4164], ["O", "2e", 0.5288, 0.25, 0.0101], ["O", "2e", 0.9663, 0.25, 0.9731], ["O", "4f", 0.0509, 0.5524, 0.7285], ["O", "4f", 0.2485, 0.543, 0.4255], ["O", "4f", 0.2503, 0.0329, 0.0377], ["O", "4f", 0.4415, 0.0517, 0.725]], "relaxed_in": "r²SCAN", "starting_structure": "a calculated one from the Materials Project"}, "values": {"gap_slope_with_pressure_meV_per_GPa": -9.8, "gap_slope_with_log_volume_eV": 1.45, "least_direct_gap_slope_with_log_volume_eV": 1.35, "log_moment_slope_with_log_volume": 0.36, "hydrostatic_bulk_modulus_GPa": 147}, "ground_state": {"method": "r²SCAN", "program": "dft", "energy_above_hull_meV_per_atom": 19, "band_gap_eV": 0.94, "band_gap_with_spin_orbit_eV": 0.92, "magnetic_order": "antiferromagnetic"}, "notes_on_the_results": {"notes": ["With 2% less and more volume (steps of 0.02 in ln V), and the shape and atoms relaxed, in the same magnetic order, the pressure changes by +3.07 and −2.81 GPa, which is a bulk modulus of 147 GPa. Each 1% of volume changes a by 0.29%, b by 0.26% and c by 0.46%, and the angles too.", "The r²SCAN gap changes by −30 meV when squeezed and by +27 meV when stretched, so dE/d ln V is 1.45 eV and dE/dP is −9.8 meV per GPa.", "The least direct gap changes by −29 meV when squeezed and by +26 meV when stretched, so its dE/d ln V is 1.35 eV and its dE/dP is −9.2 meV per GPa.", "The integral of the spin density's size, which is 0.07 μB per atom, changes by −0.75% when squeezed and by +0.69% when stretched, so d ln m/d ln V is 0.36.", "The remaining notes are on the crystal's structure and ground state.", "Without a U, the gap in r²SCAN of a compound with moments on an open d shell can be several times too narrow."]}, "run_times": {"this_property": ["r²SCAN relaxation in a fixed cell, 7 runs (40 atoms, 90 k-points, spin-polarised): from 2.1 min (3 steps) to 3.3 min (5 steps) on 16 vCPUs (AMD EPYC), summing to 19 min.", "r²SCAN single point with band energies, 3 runs (40 atoms, 90 k-points, spin-polarised): from 81 s (bands at 50 k-points) to 1.8 min (bands at 62 k-points) on 16 vCPUs (AMD EPYC), summing to 4.9 min.", "Together these used 6.3 vCPU-hours."]}}